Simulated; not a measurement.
{"formula": "Na2Ba2UO2S4", "space_group": "P-1", "property": "point defect", "of": {"defect": "Ba vacancy"}, "method": {"name": "r²SCAN supercell at one k-point, searched from several starting structures in PBEsol, corrected for its size, and set against HSE06's band edges", "program": "VASP 6.6.1, with our DFT code for the band edges and the permittivity, and pydefect 0.10.1 for the correction"}, "notes": ["Charges from +4 to −2 were calculated, in a supercell of 55 atoms whose images lie 10.6 Å apart. There, at one mean-value k-point, away from Γ, VASP relaxed 46 defect structures with PBEsol, and then, with r²SCAN, the best at each charge that the defect held. A relaxation stops, often at its first step in the second functional, once it is predicted to gain under 4 meV more in the first or 8 meV in the second, and that gain is counted. One that runs out of steps may have up to 50 meV left. The size correction (after Kumagai and Oba) uses a static permittivity of 10.6 to 15.3 by axis.", "At a charge of 0 or above, the vacancy's holes can bond the anions around it in many ways. So further starting structures brought those anions together, or moved one towards the empty site. The most promising new structures, if any, were also relaxed in r²SCAN, and count where it finds them clearly lower. A still lower one isn't ruled out. Much of the conduction-band bottom lies on U, whose 5f levels r²SCAN misplaces, so the defect's levels are less sure than usual.", "The remaining notes are on the crystal's structure and ground state.", "The gap in r²SCAN is typically 20 to 30% too narrow, by our tests."], "caution": "Some of these results are doubtful; see the notes after them.", "structure": {"cell": {"a": 6.394, "b": 6.744, "c": 6.793, "alpha": 81.21, "beta": 67.13, "gamma": 72.77}, "sites": [["Na", "2i", 0.1291, 0.4063, 0.2104], ["Ba", "2i", 0.4187, 0.8095, 0.3247], ["U", "1a", 0, 0, 0], ["O", "2i", 0.2353, 0.0845, 0.0445], ["S", "2i", 0.1016, 0.1988, 0.6177], ["S", "2i", 0.319, 0.6576, 0.8196]], "relaxed_in": "r²SCAN", "starting_structure": "a measured one from the Crystallography Open Database"}, "values": {"host_band_gap_eV": 2.56, "stable_charges": [2, 0, -2], "further_charges_may_be_stable": true, "transition_levels": [{"charges": "+2/0", "above_valence_band_eV": 0.77, "below_conduction_band_eV": 1.79}, {"charges": "0/-2", "above_valence_band_eV": 1.16, "below_conduction_band_eV": 1.4}], "formation_energy_with_fermi_level_at_valence_band_top_eV": {"+4": 0.25, "+3": 0.26, "+2": 0.24, "0": 1.78, "-2": 4.09}, "formation_energy_with_fermi_level_in_mid_gap_eV": 1.54, "growth_for_these_energies": {"favours_the_defect": "most", "chemical_potentials_from_elements_at_0_K_eV": {"Ba": -5.05}, "in_equilibrium_with": ["solid NaUO₃ from the Materials Project", "solid BaS₃ from the Materials Project", "solid BaSO₄ from the Materials Project", "solid Na₃US₄ from Alexandria"]}, "opposite_growth": {"chemical_potentials_from_elements_at_0_K_eV": {"Ba": -3.9}, "in_equilibrium_with": ["solid BaS from the Materials Project", "solid Na₂S from the Materials Project", "solid NaUO₃ from the Materials Project", "solid NaBa₃US₆ (structure by analogy)"], "adds_to_formation_energy_eV": 1.15}}, "ground_state": {"method": "r²SCAN", "program": "our DFT code", "energy_above_hull_meV_per_atom": 0, "magnetic_order": "none"}, "notes_on_the_results": {"notes": ["Aligned by the mean electrostatic potential, HSE06's valence-band top lies 0.34 eV below r²SCAN's, and its conduction-band bottom 0.79 eV above r²SCAN's, whose gap is 1.42 eV with the supercell's settings. These values leave out spin–orbit coupling, which narrows the ground state's gap by 0.07 eV. Unless it is said below, a deep level stays put while those edges move, so its depth changes by that edge's shift.", "The level (+2/0) is where those two charges cross, but the charge +1 may be stable between them, since its electron might trap itself in so polar a crystal, and no distortion that would trap it was calculated. The charge of 0 may not be stable at all, since the state at a charge of +1 may lie lower. The level (0/−2) takes more than one electron at once, but there the charge −1 lies 0.08 eV higher with its hole self-trapped (and its self-interaction taken out), so near that a negative U isn't shown.", "At a charge of −2, its 2 nearest O (at first 2.79 Å away) move about 0.1 Å outwards, and its 5 nearest S (at first 3.20 to 3.23 Å away) move by 0.1 to 0.3 Å outwards. At a charge of 0, one S atom nearby moves 1.1 Å away from the site, and then has 1 S at 2.13 Å, while one other S atom moves 0.8 Å towards the site. At a charge of +2, one S atom nearby moves 3.0 Å, into the empty site, and then has 2 S at 2.06 to 2.10 Å.", "At a charge of +4 it or the atoms near it can rearrange, but the best such structure that was found misses being stable by 0.01 eV where it comes nearest: one S atom nearby moves 3.7 Å, into the empty site, and then has 3 S at 2.08 to 2.10 Å.", "The following capture's numbers are only for information, and aren't settled, since one of its two states is never stable. At a charge of −1 the defect can capture an electron from the conduction-band bottom, which frees 1.48 eV. The atoms then move, by 3.8 amu^½ Å in mass-weighted distance, and give 0.68 eV to phonons, so the emission peaks at 0.80 eV. Of that relaxation, 0.24 eV is the correction for the cell's size, mostly for the ions' polarisation beyond it. The motion and its forces are only those within the cell. By the forces that set off that motion, the phonons' mean energy is 30 meV, and so the Huang–Rhys factor is 23. That makes the band 0.33 eV wide at half its height in the cold, and 0.46 eV at 300 K. The two states' parabolas cross 0.24 eV up, which is the classical barrier to capture without light. Any error in HSE06's gap passes into these energies. This capture is at the level (−1/−2), 1.08 eV above the valence-band top and 1.48 eV below the conduction-band bottom. That isn't among the levels above, since the state at a charge of −1 misses being stable by 0.08 eV where it comes nearest. In that state the hole traps itself. It is shared by two S, which close from 3.77 to 3.24 Å and hold 39% and 27% of its orbital.", "These further numbers aren't settled. With a calculated band mass of 10 free-electron masses, a hydrogen-like model would bind the electron at a charge of +1 by roughly 3.4 eV, though it doesn't hold for so tight an orbit.", "With the Fermi level at the valence-band top, the formation energy is 3.02 eV at a charge of −1. By these runs that charge is never stable.", "O₂ is taken as no richer than at 1000 K and 1 bar, and all else is at 0 K. With the Fermi level less than 0.51 eV below the conduction-band bottom its energy is below zero, so it would form until it had pushed the Fermi level back.", "Only the nearest neighbours are listed, so longer bonds may be left out. HSE06 often makes so wide a gap too narrow, by a few tenths of an eV or, in the widest, by over 2 eV, so levels may lie further from one edge or both than is given, and one just inside the true gap may be missed. The edges' error also passes into the formation energies of charged states, and of those with a shallow or localised carrier."], "on_the_method": {"known_error": "This sort of defect wasn't checked systematically, but donors' levels deeper than 0.1 eV were 0.4 eV from measured ones on average, and anion vacancies' 0.6 eV; formation energies were 0.5 eV off for Schottky and Frenkel pairs, nearly all in halides, and a like calculation of neutral oxygen vacancies was 0.8 eV off."}}, "run_times": {"this_property": ["Our DFT code, r²SCAN single point (11 atoms, 36 k-points): 7 s on 4 vCPUs (AMD EPYC).", "Our DFT code, HSE06 single point with band energies (11 atoms, 75 k-points, bands at 4 k-points): 3.0 min on 32 vCPUs (AMD EPYC).", "Our DFT code, r²SCAN single point with band energies (11 atoms, 80 k-points, bands at 4 k-points): 20 s on 4 vCPUs (AMD EPYC).", "Our DFT code, r²SCAN DFPT Γ-point phonons, permittivity and Born charges with their ground state (11 atoms, 120 k-points, 288-point k-mesh for the field's response in a reduced basis, 8×8×8 k-mesh for the sum of the electric susceptibility): 7.3 min on 16 vCPUs (AMD EPYC).", "pydefect, finite-size charge corrections, 42 runs: 2 to 4 s each on 4 vCPUs, summing to 93 s.", "Its runs, timed or not, include those on the perfect crystal, and any on an element, but not those behind its hull of competing phases."]}}